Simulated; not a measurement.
{"formula": "TaNi9Ga2", "space_group": "P4/mmm", "property": "magnetic moments under pressure", "method": {"name": "r²SCAN, from cells of slightly less and more volume with the shape and atoms relaxed, at 0 K", "program": "dft", "known_error": "In our tests of r²SCAN on three strongly magnetic metals, the net moment's fall with pressure was within 12% of the measured one in two of them, but three times too small in YFe₂, and in 29 crystals whose d ln m/d ln V was 1 or more, another meta-GGA found no magnetic order in half, and typically differed by a factor of two in the rest."}, "notes": ["The values leave out spin–orbit coupling."], "caution": "The crystal's structure or ground state is in some doubt; see the notes after the results.", "structure": {"cell": {"a": 3.586, "c": 10.597}, "sites": [["Ta", "1a", 0, 0, 0], ["Ni", "1c", 0.5, 0.5, 0], ["Ni", "2e", 0, 0.5, 0.5], ["Ni", "2h", 0.5, 0.5, 0.3363], ["Ni", "4i", 0, 0.5, 0.1707], ["Ga", "2g", 0, 0, 0.3383]], "relaxed_in": "r²SCAN", "starting_structure": "a calculated one, made by putting other elements into a structure from the Materials Project or the Crystallography Open Database and relaxing it with the learned potential PET-OMat"}, "values": {"log_moment_slope_with_log_volume": 1.32, "hydrostatic_bulk_modulus_GPa": 216}, "ground_state": {"method": "r²SCAN", "program": "dft", "energy_above_hull_meV_per_atom": 0, "magnetic_order": "ferromagnetic", "kind_of_order_is_decided_in_this_method": false}, "notes_on_the_results": {"notes": ["With 2% less and more volume (steps of 0.02 in ln V), and the shape and atoms relaxed, in the same magnetic order, the pressure changes by +4.52 and −4.11 GPa, which is a bulk modulus of 216 GPa. Each 1% of volume changes a by 0.32% and c by 0.36%.", "The integral of the spin density's size, which is 0.12 μB per atom, changes by −2.60% when squeezed and by +2.68% when stretched, so d ln m/d ln V is 1.32. The net moment changes by −0.012 and +0.012 μB per formula unit.", "The remaining notes are on the crystal's structure and ground state.", "The magnetic order is undecided, since the lowest states are too close to rank with confidence. DFT often gives a metal weak moments that the real one lacks, so this one's may not be real."]}, "run_times": {"this_property": ["r²SCAN relaxation in a fixed cell, 7 runs (12 atoms, 726 k-points, spin-polarised): from 29 s (1 step) to 62 s (4 steps) on 16 vCPUs (Intel Xeon), summing to 5.2 min."]}}